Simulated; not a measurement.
{"formula": "BiO(IO3)", "space_group": "Pca2_1", "property": "the gap in a hybrid that is tuned to an exact condition in this crystal", "method": {"name": "an optimally tuned hybrid, starting from the crystal as relaxed in r²SCAN+rVV10", "program": "Our DFT code; Quantum ESPRESSO 7.5 and the patched development version 8.0dev_s227 for the tuning; Wannier90 4.0.3", "run_in": "an optimally tuned hybrid with spin–orbit coupling", "in_general": "It is a PBE-based variant of Wing et al.'s hybrid (arXiv:2012.03278). Exact exchange has a share 1/ε∞ at long range. At short range it is tuned until removing an electron from a valence Wannier function costs its level's depth. Elements beyond Ni bring spin–orbit coupling. On 16 simple solids' measured cells, ours missed measured gaps by 0.13 eV on average, 0.4 at worst, allowing for omitted zero-point motion. Quantum ESPRESSO gives the energies, Wannier90 the function, pydefect the images' term and our DFT code the bands. Our own scripts find the share and the function's level and spread, and take spin–orbit coupling and off-mesh edges from a simpler hybrid.", "caveats": ["With r²SCAN's permittivity in place of a hybrid's, this version's gaps lay 0.1 eV under the published method's on average in 16 solids, and 0.3 eV under at most."]}, "notes": ["The crystal as relaxed in r²SCAN+rVV10 was calculated, with no atom moved, in a hybrid based on PBE whose share of exact exchange changes smoothly with the distance between electrons, from one value to another, and is half-way at 1.3 Å. That distance, set by a range parameter of 0.2 per bohr, is held fixed. Quantum ESPRESSO and Wannier90 tuned the share, and our DFT code gave the bands.", "None of the solids behind this hybrid's stated error has an element beyond Ba, so its error here may be larger."], "values": {"band_gap_by_the_optimally_tuned_hybrid_in_eV": 3.69, "excess_of_the_least_direct_gap_over_the_band_gap_by_the_optimally_tuned_hybrid_in_eV": 0.25, "tuned_share_of_exact_exchange_at_short_range_in_%": 23.3, "spread_of_the_Wannier_function_that_it's_tuned_on_in_Å²": 0.97}, "structure": {"cell": {"a": 5.621, "b": 11.016, "c": 5.702}, "sites": [["Bi", "4a", 0.016, 0.1102, 0], ["I", "4a", 0.0021, 0.368, 0.4776], ["O", "4a", 0.1177, 0.2189, 0.3859], ["O", "4a", 0.1531, 0.7017, 0.227], ["O", "4a", 0.2398, 0.001, 0.7359], ["O", "4a", 0.2418, 0.4315, 0.1342]], "relaxed_in": "r²SCAN+rVV10", "starting_structure": "a measured one from the Crystallography Open Database"}, "notes_on_the_results": {"notes": ["At long range the share is 18.7%, the inverse of the electronic permittivity, which by perturbation theory in r²SCAN is 5.34, the mean of the principal values 4.96, 5.52 and 5.53.", "The share at short range was tuned on a Wannier function of the topmost isolated valence bands (14 per formula unit). Of the functions nearest to O, which make up 69% of the levels near the valence top, it had the highest mean level in a first trial. Its centre is at O, and its spread is 0.97 Å².", "In exact theory, taking an electron out of the highest filled level costs just that level's depth. A solid's bands are too spread out to show whether a hybrid obeys this, so it is asked of the function. In a cell of 48 atoms, with 0.41 eV added for the hole's periodic images, taking the electron out cost 0.01 eV more than the depth at a share of 23%, and 0.16 eV less than the depth at a share of 27%. A straight line through those gives the tuned share, 23.3%. An error of a tenth in the images' term would move that by 0.9 points.", "Band gap in the tuned hybrid, with spin–orbit coupling: 3.69 eV, indirect, from a point near k = (0.41, 0.49, 0) to a point near k = (0, 0.42, 0). The least direct gap is 3.94 eV, at a point near k = (0.06, 0.5, 0). Without the coupling the band gap is 3.92 eV. The change that the coupling makes was found on a coarser k-mesh. Here k is in the reciprocal axes of the conventional cell."]}, "run_times": {"this_calculation": ["Our DFT code, r²SCAN DFPT permittivity and Born charges with their ground state (24 atoms, 24 k-points, further k-points of its own for the field's response): 59 s on 16 vCPUs (Intel Xeon).", "pydefect, image-charge correction: 2 s on 4 vCPUs (AMD EPYC).", "Our DFT code, PBE-based global hybrid single point with band energies, 2 runs (24 atoms): 2.0 min (18 k-points, bands at 9 k-points) and 2.4 min (24 k-points, bands at 7 k-points) on 16 vCPUs (AMD EPYC).", "Our DFT code, range-separated hybrid single point, 2 runs (24 atoms): 58 s (18 k-points) and 69 s (24 k-points) on 16 vCPUs (AMD EPYC).", "Our DFT code, r²SCAN+SOC single point with band energies (24 atoms, 18 k-points, with a search for the band edges over many further k-points): 28 s on 16 vCPUs (AMD EPYC).", "Our DFT code, PBE-based global hybrid+SOC single point with band energies (24 atoms, 18 k-points, bands at 4 k-points): 8.0 min on 16 vCPUs (AMD EPYC)."]}}